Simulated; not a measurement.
{"formula": "BaSrMgAs2", "space_group": "Cmc2_1", "property": "lattice thermal conductivity", "of": {"temperature_K": 600}, "method": {"name": "the phonons' Boltzmann equation with three-phonon, four-phonon and isotope scattering, and wave-like tunnelling between branches, on forces from r²SCAN+rVV10", "program": "The DFT code, phono3py 4.13 and FourPhonon 1.3, with our own scripts for the force constants", "known_error": "In our test of r²SCAN near 300 K on 44 crystals that are bonded in three dimensions, it lay typically 13% above single crystals' measured values and 50% above polycrystals', and one in ten was off by a factor of 2."}, "notes": ["Ba and Sr are ordered here on sites with like surroundings, over which a real sample may mix them at random. The conductivity is the ordered model's. Scattering by disorder is left out, so the disordered alloy's may be several times lower, above all where it mixes unlike masses.", "The conductivity is a mean over directions, for the perfect lattice as it is at 0 K, whether or not that survives to this temperature.", "The force constants were fitted to the forces in 142 randomly displaced supercells, with Born charges found by perturbation theory with r²SCAN.", "The strongest bonds set the cubic forces' share, which says little of a loosely held atom.", "The carriers' medians are weighted by the heat that each mode carries, and that of the free path needn't be the product of the other two. These medians follow whichever modes still carry the heat, so more scattering can raise them.", "Branches are counted from the lowest at each wavevector.", "The phonons' mesh has 1,350 wavevectors, and a listed mode's share of the heat is that of all its equivalent wavevectors together. The modes nearest Γ also stand for the longer waves that the mesh misses, so their shares, and those of the lowest frequencies, depend on the mesh.", "Tunnelling between branches is in the conductivity, and is left out of the shares of the heat and of the medians.", "An element's sites are numbered in the order in which the structure lists them.", "Wavevectors q are in the reciprocal axes of the conventional cell. After ≡ comes the shortest equivalent one.", "The remaining notes are on the crystal's structure and ground state.", "The gap in r²SCAN+rVV10 is typically 20 to 30% too narrow, by our tests."], "caution": "The crystal's structure or ground state is in some doubt; see the notes after the results.", "values": {"conductivity_W_per_m_K": 1.1, "conductivity_by_axis_W_per_m_K": {"a": 1.4, "b": 0.73, "c": 1.1}, "isotopically_pure_conductivity_W_per_m_K": 1.1, "conductivity_in_100_nm_grains_W_per_m_K": 0.85, "conductivity_by_axis_within_one_100_nm_grain_W_per_m_K": {"a": 1.1, "b": 0.56, "c": 0.89}, "frequency_below_which_heat_is_carried_in_100_nm_grains_cm-1": {"50%": 44, "90%": 107}, "percent_of_heat_by_the_lowest_three_branches_in_100_nm_grains": 69, "lattice_thermal_diffusivity_mm2_per_s": 0.79, "isochoric_heat_capacity_MJ_per_m3_K": 1.35, "heat_carriers": {"median_free_path_nm": 14, "median_speed_km_per_s": 2.0, "median_lifetime_ps": 6.5, "percent_of_heat_capacity_that_carries_half_the_heat": 0.99}, "frequency_below_which_heat_is_carried_cm-1": {"50%": 37, "90%": 98}, "percent_of_heat_by_frequency_cm-1": {"0 to 20": 21, "20 to 40": 34, "40 to 60": 19, "60 to 80": 9, "80 to 100": 9, "100 to 120": 3, "120 to 140": 3, "over 140": 4}, "percent_of_heat_by_branch": {"1": 23, "2": 25, "3": 27, "4": 3, "5": 2, "6": 1, "7 to 30": 18}, "modes_that_carry_the_most_heat": [{"branch": 3, "at": "q = (1/15, 0, 0)", "equivalent_wavevectors": 2, "frequency_cm-1": 21, "speed_km_per_s": 4.1, "lifetime_ps": 40, "percent_of_heat": 3.1}, {"branch": 2, "at": "q = (1/15, 1/5, 1/9)", "equivalent_wavevectors": 8, "frequency_cm-1": 19, "speed_km_per_s": 2.3, "lifetime_ps": 42, "percent_of_heat": 2.8}, {"branch": 3, "at": "q = (0, 0, 1/9)", "equivalent_wavevectors": 2, "frequency_cm-1": 18, "speed_km_per_s": 3.9, "lifetime_ps": 42, "percent_of_heat": 2.6}, {"branch": 3, "at": "q = (0, 1/5, 1/9)", "equivalent_wavevectors": 4, "frequency_cm-1": 24, "speed_km_per_s": 3.9, "lifetime_ps": 25, "percent_of_heat": 2.4}, {"branch": 3, "at": "q = (0, 1/5, 0)", "equivalent_wavevectors": 2, "frequency_cm-1": 14, "speed_km_per_s": 3.5, "lifetime_ps": 51, "percent_of_heat": 2.1}, {"branch": 3, "at": "q = (1/15, 0, 1/9)", "equivalent_wavevectors": 4, "frequency_cm-1": 29, "speed_km_per_s": 4.3, "lifetime_ps": 14, "percent_of_heat": 1.8}, {"branch": 3, "at": "q = (1/15, 1/5, 1/9)", "equivalent_wavevectors": 8, "frequency_cm-1": 33, "speed_km_per_s": 4.0, "lifetime_ps": 8.8, "percent_of_heat": 1.8}, {"branch": 1, "at": "q = (1/15, 0, 1/9)", "equivalent_wavevectors": 4, "frequency_cm-1": 15, "speed_km_per_s": 2.1, "lifetime_ps": 43, "percent_of_heat": 1.4}], "heat_capacity_weighted_anharmonic_linewidth_percent_of_frequency": 3.8, "cubic_forces_at_classical_thermal_displacements_percent_of_harmonic": 25, "four_phonon_percent_of_heat_carrying_phonons_scattering": 9, "tunnelling_percent_of_conductivity": 12}, "structure": {"cell": {"a": 4.466, "b": 16.452, "c": 8.246}, "sites": [["Ba", "4a", 0, 0.0503, 0], ["Sr", "4a", 0, 0.2022, 0.3407], ["Mg", "4a", 0, 0.4037, 0.1393], ["As", "4a", 0, 0.1781, 0.7082], ["As", "4a", 0, 0.4428, 0.8085]], "relaxed_in": "r²SCAN+rVV10", "starting_structure": "a calculated one from the Open Quantum Materials Database"}, "ground_state": {"method": "r²SCAN+rVV10", "program": "dft", "energy_above_hull_meV_per_atom": 50, "magnetic_order": "none"}, "notes_on_the_results": {"notes": ["The conductivity would be 9% higher without four-phonon scattering, and 1% lower in the relaxation-time approximation.", "Our own correction for the longest sound waves, which phono3py's mesh samples poorly, gives 10% of the conductivity.", "The grains' walls are taken to scatter every phonon. The conductivity in grains includes 0.13 W/(m K) of tunnelling, which was calculated again with the walls' scattering added to the modes' widths. The values by axis within one grain include tunnelling.", "Tunnelling isn't calculated again for the mean values without four-phonon scattering and with one isotope of each element, but is held at 0.13 W/(m K).", "By the fitted force constants, the lowest optical mode at Γ is 59 cm⁻¹, moving the atoms mostly along b, with 52% of its kinetic energy on Ba, 36% on As (20% on As2 and 16% on As1) and 11% on Sr; and the lowest mode of the waves that double the cell, at the zone-boundary point q = (1, 0, 0) ≡ (0, 1, 0), is 34 cm⁻¹, moving the atoms mostly along c, with 48% of its kinetic energy on Ba, 35% on As (26% on As2) and 11% on Sr. Under 40 cm⁻¹ the fit can be off by tens of cm⁻¹, and can hide a weak instability. A mode can be low because its atoms are heavy, so these shares needn't show which atom is held most loosely.", "A separate calculation of its harmonic spectrum, by frozen waves, found no imaginary mode at its own wavevectors.", "The remaining notes are on the crystal's structure and ground state.", "The crystal lies 50 meV per atom above another structure of this formula, one built by analogy with a form of BaCaMgAs₂, in space group Cmc2_1 too but with its atoms arranged differently."]}, "run_times": {"this_property": ["Drawing of randomly displaced supercells: 2 s on 4 vCPUs (AMD EPYC).", "r²SCAN+rVV10 single point, 146 runs: from 6 s (30 atoms, 2×2×2 k-mesh) to 61 s (50 atoms, 18 k-points) on 16 vCPUs, summing to 42 min.", "r²SCAN DFPT permittivity and Born charges with their ground state (10 atoms, 80 k-points, further k-points of its own for the field's response): 1.7 min on 16 vCPUs (Intel Xeon).", "phono3py and FourPhonon, phonon Boltzmann transport with three-phonon scattering and randomly sampled four-phonon processes, after a fit of force constants to given forces (10 atoms, 1,350 three-phonon q-points): 6.9 min on 16 vCPUs (AMD EPYC).", "Together these used 13 vCPU-hours."]}}